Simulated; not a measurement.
{"property": "binding energies and charge levels of a defect pair", "host": "β-Ga₂O₃", "formula": "Ga2O3", "space_group": "C2/m", "defect": "Cl on a site of O next to In on a site of Ga", "symbol": "Cl_O–In_Ga", "method": "The defects' values and the gaps are calculated by DFT, and not measured. The main ones are the hybrid HSE06's, with PBE0's and r²SCAN's beside them where those were obtained. The program is the DFT code (and for some runs version 0.2.0), a plane-wave PAW code, at 420 eV, with one mean-value k-point in each supercell. In every functional the cell is held at r²SCAN's lattice, and the host's sites and the distances between them are r²SCAN's. At each charge r²SCAN relaxed many starts in the small cell (sites, bonds made or broken, spins and random moves), and the best of those in the main cell. HSE06 then relaxed the best few at the charges that might be stable, with further starts where a carrier might settle on one atom. PBE0, whose gap is wider, relaxed HSE06's lowest states again. Charged cells have Kumagai and Oba's correction (Phys. Rev. B 89, 195205), by our own code, with the static permittivity. Band edges are the perfect crystal's in the same functional, a hybrid's from a coarse mesh plus r²SCAN's change to a fine one, and they aren't shifted to the measured gap. As a check of the size, r²SCAN's lowest structures were relaxed again in the large cell. There is no spin–orbit coupling, dispersion term or vibrational energy. Each run's spin is collinear and fixed. Open shells with no net spin were tried only on dangling bonds in a covalent crystal, or where some moments had turned over by themselves. Holes on separate anions were mostly tried only with parallel spins, so their net spin is undecided.", "known_error": "Against 60 measured levels of pairs, most of them in Si and none a deep one in an oxide, this method's HSE06 missed by 0.09 eV on average and by at most 0.42, so close levels or spins may be in the wrong order, and 14 of the 60 came out metastable or at or beyond a band's edge. Against 18 measured binding energies HSE06 missed by 0.21 eV on average and by at most 0.74, nearly always binding too strongly. Other functionals' values weren't checked against measurements. Levels in wide-gap oxides and nitrides are probably less sure, since they move with the share of exact exchange. The large cell moved about 95% of r²SCAN's levels and bindings by 0.09 eV or less, though it tends to move a layered host's further. Searching 61 defects again, with three times the random moves, found a lower state in HSE06 for 5 of them, by 0.2 to 0.5 eV, and at 7 of 183 stable charges.", "definitions": "The two parts are nearest neighbours of their kinds of site, and an interstitial lies beside its partner or on an atom beside it. A binding energy is the separate parts' energy less the pair's, so it's positive where they attract. At a fixed charge the parts share it in the cheapest way that their counted states allow, which may leave a hole (h⁺) or an electron (e⁻) to the crystal. At a given Fermi level each has its own stable charge, and electrons come and go at that level. A neutral defect is the lowest of its neutral state and its charged ones with their carriers given to the crystal, at the band's edge or self-trapped. Each charge has the lowest sites, shape and spin that were found for it, so a level may join states on unlike sites. Levels are thermodynamic. Stable charges, structures and unlabelled values are HSE06's. A level at or just beyond an edge is of a localised state, and may lie inside the real gap, above all where HSE06's is too narrow. Another functional's values are for the same charges, from its own valence band, and may lie outside its own gap. They're left out where no such state was obtained in it, or its lowest isn't counted. A state isn't counted if a carrier has over 30% of its weight spread on the far half of the atoms, so shallow, hydrogen-like levels are missing, and such a donor or acceptor shows as charged across the gap. Nor is one in which the host breaks down at an extreme charge, by joining its anions with more holes than the parts bring or by further atoms leaving their sites, though most that have a milder charge's shape do count, as do most pairs with v_O at +2. Such states weren't searched in full. A state's energy is its cell's less the perfect cell's, with its electrons exchanged at the valence band's top and no reservoir for its atoms. Its nearest atoms are in Å from its middle. An atom's moment is the spin in its share of the cell, which can be a neighbour's dangling bond's. A small v is a vacancy.", "band_gap_eV": {"HSE06": 4.18, "PBE0": 4.9, "r2SCAN": 3.03}, "binding_energies": {"at_fixed_charge": [{"reaction": "Cl_O(+1) + In_Ga(0) → Cl_O–In_Ga(+1)", "binding_eV": {"HSE06": -0.14, "PBE0": -0.14, "r2SCAN": -0.14, "r2SCAN_in_the_large_cell": -0.12}}], "by_fermi_level_in_HSE06": [{"fermi_level": "the host's own trapped hole's", "reaction": "Cl_O(+1) + In_Ga(0) → Cl_O–In_Ga(+1)", "binding_eV": {"HSE06": -0.14}}, {"fermi_level": "mid-gap", "reaction": "Cl_O(+1) + In_Ga(0) → Cl_O–In_Ga(+1)", "binding_eV": {"HSE06": -0.14}}, {"fermi_level": "the conduction band's bottom", "reaction": "Cl_O(+1) + In_Ga(0) → Cl_O–In_Ga(+1)", "binding_eV": {"HSE06": -0.14}}], "between_neutral_defects_in_HSE06": {"binding_eV": {"HSE06": -0.14}, "with_their_carriers_in_the_crystal": ["Cl_O–In_Ga(+1)", "Cl_O(+1)"]}, "further_apart_in_r2SCAN": {"charge": 1, "about": "Some pairings beyond nearest neighbours, on the nearest pair's kinds of site, each relaxed once at its spin, with no search. A negative energy means that it's bound more strongly.", "pairings": [{"sites_apart_Å": 3.53, "energy_above_the_nearest_pair_eV": {"r2SCAN": -0.2}}, {"sites_apart_Å": 3.65, "energy_above_the_nearest_pair_eV": {"r2SCAN": -0.23}}, {"sites_apart_Å": 4.4, "energy_above_the_nearest_pair_eV": {"r2SCAN": 0.0}}]}}, "stable_charges_in_HSE06": [1], "charge_transition_levels": [], "parts_alone": {"Cl_O": {"stable_charges_in_HSE06": [1], "charge_transition_levels": []}, "In_Ga": {"stable_charges_in_HSE06": [0], "charge_transition_levels": []}}, "states": [{"method": "HSE06", "charge": 1, "stable_for_fermi_levels_eV": [0.0, 4.18], "net_spin_μB": 0, "structure": "One Cl lies 0.45 Å from a 3-fold site of O, with 2 Ga at 2.29 to 2.40 Å, 1 In at 2.47 Å and 3 O at 2.77 to 2.85 Å. One In lies on a 6-fold site of Ga, with 5 O at 2.05 to 2.18 Å and 1 Cl at 2.47 Å. Those two atoms are 2.47 Å apart.", "energy_eV": {"HSE06": -2332.784}, "of_which_Kumagai_Oba_correction_eV": 0.279, "nearest_atoms": ["Cl 0.39 0.87 -0.79", "In -0.39 -0.87 0.79", "O -2.36 -0.76 0.22", "O -0.45 -2.43 2.17", "O 0.07 -2.42 -0.54", "O 1.67 -0.76 1.40", "O -0.46 0.88 2.08", "Ga -0.62 0.76 -2.83", "Ga -0.38 2.47 0.83"], "next_state_found": {"method": "HSE06", "higher_by_eV": {"HSE06": 0.4}, "net_spin_μB": 0, "structure": "One Cl lies 0.35 Å from a 3-fold site of O, with 2 Ga at 2.36 to 2.37 Å, 1 In at 2.61 Å and 5 O at 2.90 to 2.94 Å. One In lies 0.96 Å from a 4-fold site of Ga, with 6 O at 1.98 to 2.54 Å and 1 Cl at 2.61 Å. Those two atoms are 2.61 Å apart."}}], "search": {"charges_tried": [-1, 0, 1, 2, 3, 4, 5], "r2SCAN_relaxations_in_the_small_cell": 404, "r2SCAN_relaxations_in_the_main_cell": 30, "HSE06_relaxations": 12}, "host_crystal": {"lattice": "relaxed in r²SCAN", "primitive_cell_Å": ["0.0000 3.0389 0.0000", "-1.3883 0.0000 5.6397", "6.1273 -1.5195 0.0024"], "atoms_Å": ["Ga 0.7000 0.0000 1.6630", "Ga 4.0390 1.5195 3.9792", "Ga 3.9246 0.0000 1.0480", "Ga 0.8144 1.5195 4.5941", "O 1.1667 0.0000 3.4363", "O 3.5723 1.5195 2.2059", "O 2.0360 0.0000 0.3591", "O 2.7030 1.5195 5.2830", "O 5.0319 0.0000 4.2674", "O -0.2929 1.5195 1.3748"], "static_permittivity_in_r2SCAN_xx_yy_zz": [10.2, 10.4, 12.2], "supercells": {"small": {"atoms": 80, "nearest_image_Å": 9.5}, "main": {"atoms": 170, "nearest_image_Å": 12.6, "matrix": [[-2, -2, -1], [-4, 1, 0], [1, -1, -2]], "k_point": [0.23, -0.188, -0.083]}, "large": {"atoms": 340, "nearest_image_Å": 16.3}}}, "notes_on_the_results": {"notes_with_values_in_HSE06_unless_they_name_another_method": ["In HSE06 the host traps a hole by itself, 0.24 eV from the band's edge, so a further one that a defect holds no more than 0.05 eV deeper isn't counted."]}, "run_times": ["search of many r²SCAN relaxations, four at a time, in the small cell, 10 runs (80 atoms): 679 to 2,400 s each on 16 vCPUs (AMD EPYC).", "r²SCAN relaxation, in the main cell, 35 runs: 52 to 423 s each on 8 vCPUs (AMD EPYC, Intel Xeon).", "HSE06 band edges, in the primitive cell (10 atoms): 16 s on 32 vCPUs (AMD EPYC).", "r²SCAN band edges, in the primitive cell, 2 runs (10 atoms): 4 to 44 s each on 32 vCPUs (AMD EPYC).", "HSE06 relaxation, in the main cell, 13 runs: 7 to 19 s each on one H100.", "r²SCAN relaxation, in the large cell: 58 s on 32 vCPUs (AMD EPYC).", "r²SCAN relaxation, in the large cell, 3 runs: 6 to 13 s each on one H100.", "PBE0 relaxation, in the main cell, 4 runs: 6 to 10 s each on one H100.", "PBE0 band edges, in the primitive cell (10 atoms): 13 s on 32 vCPUs (AMD EPYC)."]}